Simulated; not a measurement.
{"formula": "W2Ru5GaB2", "space_group": "P4/mbm", "property": "optical response and colour of a metal", "method": {"name": "r²SCAN", "program": "dft", "known_error": "In our tests on 21 metals, its reflectance near 633 nm missed the measured one by 4 percentage points in the median, but by 19 to 28 in copper, TiN and AuAl₂, and in an earlier test by 38 in VN."}, "notes": ["The spectrum is that of independent particles, without local fields or spin–orbit coupling. The free electrons' damping isn't calculated, but taken as 0.1 eV. The transitions between bands are smeared by 0.1 eV, and their lifetimes, which would smooth peaks and dips, are left out.", "A reflectance is a flat surface's at normal incidence, and the colour is that of its mirror reflection in daylight. They and ε are means over polarisations. The film is free-standing and has that mean ε, and the sunlight is AM1.5G. The sphere is far smaller than the wavelength, and a value for a range is a mean over photon energy.", "The lowest plasmon is taken as the first energy at which ε₁ rises through zero with an ε₂ under 2, or under 5 if that zero is sharp."], "caution": "Some of these results are doubtful; see the notes after them.", "values": {"unscreened_plasma_energy_of_free_electrons_eV": 3.33, "least_unscreened_plasma_energy_over_polarisations_eV": 1.3, "polarisation_of_plasmon_and_onset": "along c", "lowest_plasmon_eV": null, "interband_onset_eV": null, "reflectance_percent": {"450 nm": 52, "550 nm": 53, "633 nm": 56, "650 nm": 57}, "permittivity_at_633_nm": {"ε1": 10, "ε2": 28}, "interband_ε2": {"0.5 eV": 36, "0.75 eV": 21, "1 eV": 18, "1.25 eV": 30, "1.5 eV": 32, "2 eV": 27, "3 eV": 24, "5 eV": 16}, "colour_CIELAB": {"L*": 78, "a*": 1, "b*": 1, "C*": 1}, "sunlight_absorbed_by_an_opaque_piece_percent": 44, "daylight_through_a_10_nm_film_percent": 16, "width_of_hyperbolic_range_eV": 0.0, "absorption_of_a_small_sphere_in_water_um2_per_um3": {"400 to 700 nm": 8.6, "700 to 1350 nm": 2.6}, "mean_interband_ε2_from_800_to_2500_nm": 26}, "structure": {"cell": {"a": 9.253, "c": 2.892}, "sites": [["W", "4g", 0.1784, 0.6784, 0], ["Ru", "2c", 0, 0.5, 0.5], ["Ru", "8j", 0.0675, 0.2162, 0.5], ["Ga", "2a", 0, 0, 0], ["B", "4g", 0.3747, 0.8747, 0]], "relaxed_in": "r²SCAN", "starting_structure": "a calculated one from the Alexandria database"}, "ground_state": {"method": "r²SCAN", "program": "dft", "energy_above_hull_meV_per_atom": 0, "magnetic_order": "none"}, "notes_on_the_results": {"notes": ["The free electrons' plasma energy is 3.33 eV (1.3 across c and 5.5 along c). The plasmon is given for light polarised along c, where the crystal conducts best. That polarisation's ε₁ first rises through zero at 0.87 eV, but with an ε₂ of 27 that is too damped to count as a plasmon. That polarisation has no plasmon up to 24 eV.", "Up to 8 eV, the mean ε₂ of the transitions between bands has a local peak of 34 at 1.6 eV. For light polarised along c, the ε₂ of the transitions between bands is already over 1 at 0.3 eV, the lowest energy that is looked at, so no onset is given.", "At 633 nm, by axis, ε is 16 + 31i across c and −0.55 + 22i along c.", "The absorption of a small sphere of it in water has no strong, clear peak between 0.5 and 5 eV, but rises to 33 μm² per μm³ by 5 eV. The sphere's plasmon needs ε₁ near −3.5 and a small ε₂.", "From 0.3 eV, the lowest energy that is looked at, to 0.87 eV, ε₁ is negative for one polarisation and positive for another, and that is the widest of several such stretches. But to count as hyperbolic it has to be larger in size than ε₂ in both, and no such range is 0.05 eV wide. Within that stretch it comes nearest at 0.30 eV, where ε is 42 + 62i across c and −251 + 106i along c.", "Its free electrons move almost only along one direction. Such a metal often opens a gap by a Peierls distortion, which needs a larger cell or less symmetry than the relaxation allows."]}, "run_times": {"this_property": ["r²SCAN single point with independent-particle optics (20 atoms, 256 k-points, 279 bands, k·p interpolation between the k-points): 8.6 min on 4 vCPUs (Intel Xeon)."]}}